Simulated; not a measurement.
{"formula": "Ca2BeN2", "space_group": "I4/mmm", "property": "refractive index and optical absorption", "method": {"name": "r²SCAN by independent particles, moved to HSE06's gap, without excitons, local fields, phonons or spin–orbit coupling", "program": "dft", "known_error": "In our tests on 54 crystals with direct gaps over 1.2 eV, it missed the refractive index measured below the gap by 3% on average, while Abbe numbers were about a quarter too high, and absorption near the edge was often only half the measured."}, "notes": ["The onsets share the error of HSE06's gap. In our tests on 150 semiconductors to which it gave 1 to 4 eV, HSE06 missed the measured gap by 0.3 eV on average, and was up to about 1 eV too narrow in ionic ones.", "The remaining notes are on the crystal's structure and ground state.", "The gap in r²SCAN is typically 20 to 30% too narrow, by our tests."], "structure": {"cell": {"a": 3.544, "c": 11.504}, "sites": [["Ca", "4e", 0, 0, 0.3442], ["Be", "2a", 0, 0, 0], ["N", "4e", 0, 0, 0.1334]], "relaxed_in": "r²SCAN", "starting_structure": "a calculated one, made by putting other elements into a structure from the Materials Project or the Crystallography Open Database and relaxing it with the learned potential PET-OMat"}, "values": {"refractive_index_at_long_wavelengths": 2.21, "electronic_permittivity": 4.9, "refractive_index_at_589_nm": 2.35, "refractive_index_at_589_nm_by_polarisation": {"across c": 2.24, "along c": 2.54}, "birefringence_at_long_wavelengths": 0.229, "birefringence_at_589_nm": 0.301, "abbe_number": null, "onset_of_direct_absorption_at_1_per_μm_eV": 2.98, "onset_above_band_gap_eV": 0.97, "onset_of_direct_absorption_at_10_per_μm_eV": 3.48, "direct_absorption_at_589_nm_per_μm": 0, "efficiency_of_an_ideal_solar_cell_0.5_μm_thick_by_direct_absorption_percent": 3.4}, "ground_state": {"method": "r²SCAN", "program": "dft", "energy_above_hull_meV_per_atom": 0, "magnetic_order": "none"}, "notes_on_the_results": {"notes": ["Every transition is moved up by 0.56 eV, which makes the least direct gap 2.08 eV, as in HSE06. The band gap in HSE06 is 2.00 eV, and without phonons nothing is absorbed between the two.", "The transition across r²SCAN's least direct gap, at Γ, is forbidden or nearly so: its Kane energy 2|p|²/m is under 0.01 eV. The first transition at that point whose mean Kane energy is 1 eV or more lies 0.87 eV higher.", "Direct absorption that is under 1 per μm, but can still matter in a thick piece, begins at the least direct gap of 2.08 eV.", "Some polarisation reaches 1 per μm at 2.96 eV, and at 3.37 eV all of them do, a spread of 0.41 eV. By axis, it is first reached at 2.96 eV across c and 3.37 eV along c.", "Up to 9 eV, the mean ε₂, smoothed by 0.1 eV, has peaks of 4.0 at 3.9 eV, 7.2 at 4.7 eV and 5.2 at 5.9 eV.", "The mean index rises by 0.1226 from 656 to 486 nm, for an Abbe number of 11.0, which doesn't count, since the crystal absorbs at or near those wavelengths.", "Sunlight (AM1.5G) offers 14.5 mA/cm² above the band gap of 2.00 eV, of which a film 500 nm thick on a mirror, with no reflection at its front, absorbs 2.2 by direct transitions. With only the radiative loss of a perfect absorber with that gap, a film's efficiency would be 3.4%."]}, "run_times": {"this_property": ["HSE06 single point with band energies (5 atoms, 243 k-points, bands at 3 k-points): 9 s on 16 vCPUs (AMD EPYC).", "r²SCAN single point with independent-particle optics (5 atoms, 243 k-points, 43 bands, k·p interpolation between the k-points): 13 s on 4 vCPUs (Intel Xeon).", "r²SCAN single point with independent-particle optics (5 atoms, 243 k-points, 1 k-point for the optics, 18 empty bands): 3 s on 4 vCPUs (Intel Xeon).", "Together these used 3.5 vCPU-minutes."]}}